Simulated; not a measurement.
{"formula": "Rh5B4", "space_group": "P6_3/mmc", "property": "relaxed structure and formation energy", "method": {"name": "r²SCAN", "program": "dft", "known_error": "On alloys and other crystals with few anions or none in our tests, it missed measured formation enthalpies by 0.05 eV per atom and volumes by 1.5% on average. Its competing phases and elements may have used one too. Put on one zero, their energies agreed within 0.13 meV per atom in nine of ten, but about one magnetic run in fifty ended in another state."}, "notes": ["A learned potential took the relaxation's first steps, and DFT finished it. No distortion of lower symmetry was looked for, except any that an order of spins or orbitals brings, so the crystal may be unstable against one.", "The hull is built from a list of measured and predicted phases of these elements, in the same method. Most of those were relaxed by a learned potential and then loosely by DFT, which in a few left the potential's cell as it was.", "In our tests the cohesive energies of 22 transition metals missed by 0.4 eV per atom on average, and a compound carries its elements' errors in proportion.", "The states at the Fermi level are averaged over about 0.1 eV.", "A label such as Rh1 counts that element's sites, in the structure's order.", "The formation energy is relative to fcc Rh and α-rhombohedral B.", "Our list of phases has no other structure of this formula, so none was compared."], "structure": {"cell": {"a": 3.318, "c": 20.298}, "sites": [["Rh", "2c", "1/3", "2/3", 0.25], ["Rh", "4e", 0, 0, 0.1476], ["Rh", "4f", "1/3", "2/3", 0.0474], ["B", "4f", "1/3", "2/3", 0.5859], ["B", "4f", "1/3", "2/3", 0.6963]], "relaxed_in": "r²SCAN", "before_relaxation": {"source": "a measured one from the Crystallography Open Database", "space_group": "P6_3/mmc", "cell": {"a": 3.306, "c": 20.394}, "sites": [["Rh", "2c", "1/3", "2/3", 0.25], ["Rh", "4e", 0, 0, 0.1474], ["Rh", "4f", "1/3", "2/3", 0.0467], ["B", "4f", "1/3", "2/3", 0.5872], ["B", "4f", "1/3", "2/3", 0.6957]]}}, "values": {"formation_energy_eV_per_atom": -0.413, "energy_above_hull_meV_per_atom": 0, "cohesive_energy_eV_per_atom": 6.19, "band_gap_eV": 0.0, "states_at_fermi_level_per_eV_per_atom": 0.43, "unenhanced_sommerfeld_coefficient_mJ_per_K2_per_mol_of_atoms": 1.01, "density_g_per_cm3": 9.57, "volume_Å3_per_atom": 10.75, "magnetic_order": "none", "dimensions_of_bonding": 3, "is_polar": false, "nearest_neighbours_Å": {"Rh–B": 2.07}, "neighbours": {"Rh1": "6 B at 2.20 Å and 6 Rh at 2.83 Å", "Rh2": "6 B (3 at 2.16 and 3 at 2.29 Å) and 6 Rh (3 at 2.79 and 3 at 2.83 Å)", "Rh3": "3 B at 2.07 Å and 6 Rh (3 at 2.72 and 3 at 2.79 Å) [1 more B at 2.71 Å]", "B1": "6 Rh (3 at 2.07 and 3 at 2.29 Å) and 1 B at 2.24 Å", "B2": "6 Rh (3 at 2.16 and 3 at 2.20 Å) and 2 B at 2.18 and 2.24 Å"}, "lowest_mixture_of_other_formulas": [{"formula": "Rh4B3", "space_group": "R-3m", "share_of_atoms": 0.778, "formation_energy_eV_per_atom": -0.401, "structure_is_from": "OQMD"}, {"formula": "RhB", "space_group": "P6_3/mmc", "share_of_atoms": 0.222, "formation_energy_eV_per_atom": -0.435, "structure_is_from": "the Materials Project"}], "energy_above_that_mixture_meV_per_atom": -5}, "measured": ["Measured at an unlisted temperature: a = 3.306 Å and c = 20.394 Å (Noläng et al., Journal of the Less Common Metals, 1981; COD 1511510). The relaxed volume is 0.2% larger. In the measured cell, the relaxed fractional coordinates put every atom within 0.03 Å of its measured place.", "Measured: density 9.6 g/cm³ (hexagonal, theoretical density).", "Measured: density 9.6 g/cm³ (hexagonal, theoretical density from lattice).", "Measured: volume 10.72 Å³/atom (diffraction)."], "notes_on_the_results": {"notes": ["The relaxed crystal is itself among the listed phases, one from the Materials Project, and the Materials Project or the COD lists a sample in its space group.", "No lower state came from starting with parallel or opposed spins."]}, "run_times": {"relaxation_and_ground_state": ["r²SCAN single point, 7 runs (18 atoms): from 12 s (216 k-points, light settings) to 32 s (242 k-points, spin-polarised, light settings) on 4 vCPUs (AMD EPYC), summing to 2.4 min.", "r²SCAN single point, 4 runs: from 7 s (18 atoms, 242 k-points, spin-polarised, light settings) to 30 s (36 atoms, 108 k-points, spin-polarised, light settings) on 16 vCPUs (AMD EPYC), summing to 72 s.", "r²SCAN relaxation, 2 runs (18 atoms, 6 steps): 7 s (242 k-points) and 13 s (675 k-points) on 16 vCPUs (AMD EPYC).", "r²SCAN single point with band energies (18 atoms, 288 k-points, bands at 138 k-points): 15 s on 16 vCPUs (AMD EPYC).", "Together these used 38 vCPU-minutes."]}}